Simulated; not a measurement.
{"material": "amorphous Ga₀.₈Ho₀.₂O₁.₅ on GaN", "family": "amorphous insulators on GaN and silicon carbide", "design": {"channel": "GaN", "host": "Ga", "guest": "Ho", "share": 0.2, "nitrogen": 0}, "what": "one cell of amorphous Ga₀.₈Ho₀.₂O₁.₅", "formula": "Ga37Ho9O69", "method": "Quenched from the melt with the learned potential PET-MAD, which also gave the vibrations, and relaxed with its cell in r²SCAN (our DFT code). The gap with vibrations is from one snapshot, so its difference from the gap at rest is noisy. A gap is at Γ. It passes over one filled level for every 20 anions, and up to as many empty ones that are spread over fewer than ten atoms. The optical permittivity is from r²SCAN in VASP.", "check_against_measurements": {"summary": "Barriers for holes were compared with 18 photoemission values from three groups, mostly of simple oxides on GaN. A change of insulator within one group's values was 0.63 eV off, against 1.03 eV for predicting no change, but among the metal oxides alone it was hardly better than predicting no change. Barriers for electrons failed the same check (1.6 eV off, no better than no change), and oxynitrides, the interface's own dipole and the other properties are unchecked.", "properties": {"barrier for holes": {"bar": "missed, with an error in a change of 0.63 eV, where 0.5 was allowed and predicting no change gives 1.03", "least_change_taken_as_resolved": "0.65 eV"}}, "failed": {"barrier for electrons": "an error in a change of 1.63 eV, against a bar of 0.50 and 1.60 for predicting no change"}}, "known_limit": "Against 12 measured cases on GaN and SiC, ten of this method's conduction edges were within about 0.8 eV, as often high as low. MgO's was about 3 eV too low, and that of an oxide of Al and Ti 1.5 eV too high. So a change in the barrier for electrons between insulators was no better than predicting none. Where our DFT code holds a lanthanide's 4f shell in the core, it uses pslibrary's PAW files with an added f projector. That projector was set by agreement with VASP, so a repeat in VASP isn't wholly independent.", "caveats": ["The learned potential treated Ho as Y. DFT has Ho with its 4f shell in the core, so the edges leave out any 4f levels.", "By our own rule, a cell is partly crystallised if its cations' strongest Bragg peak is over half a perfect crystal's. Glassy ones have 0.15 to 0.4 of it, and some lie between.", "The hybrid's gaps of these glasses can miss those of real films by about 2 eV either way. Silica's is 9.9 eV against a measured 8.9 (Afanas'ev and Stesmans, 2000), and MgO's barriers on GaN are 2.3 eV for holes and 0.1 for electrons, against a measured 1.2 and 2.8 (Supardan and colleagues, 2019)."], "quench_ps": 14.1, "partly_crystallised": false, "density_g_cm3": 5.728, "optical_permittivity_zz": 3.433, "gap_ev": {"r2scan": 3.024, "hse06": 4.154, "dielectric_dependent_pbe0": 5.301, "dielectric_dependent_pbe0_with_vibrations": 5.154}, "cations": {"Ga": {"anions_around": 4.432, "median_bond_angstrom": 1.875}, "Ho": {"anions_around": 7.0, "median_bond_angstrom": 2.299}}, "largest_force_left_ev_angstrom": 0.053, "structure_from_learned_potential": {"lattice_angstrom": [[11.501, 0.0, 0.0], [0.0, 11.501, 0.0], [0.0, 0.0, 11.501]], "sites_fractional": [["O", 0.9086, 0.5463, 0.6273], ["O", 0.8537, 0.765, 0.7688], ["O", 0.1082, 0.7687, 0.6974], ["O", 0.6864, 0.5172, 0.6934], ["Ga", 0.0351, 0.7736, 0.2962], ["Ga", 0.0364, 0.0193, 0.4621], ["Ga", 0.3123, 0.223, 0.2442], ["Ga", 0.5257, 0.3602, 0.5516], ["O", 0.8685, 0.4072, 0.8084], ["Ho", 0.7388, 0.1986, 0.462], ["O", 0.4598, 0.1936, 0.9011], ["Ga", 0.805, 0.9472, 0.5156], ["Ho", 0.2767, 0.3966, 0.6654], ["O", 0.4545, 0.2934, 0.2241], ["Ga", 0.6273, 0.5316, 0.9491], ["Ga", 0.8364, 0.8902, 0.1466], ["Ga", 0.9308, 0.5407, 0.3807], ["O", 0.6841, 0.9217, 0.174], ["O", 0.4403, 0.9423, 0.9843], ["Ga", 0.5896, 0.9691, 0.0548], ["O", 0.8173, 0.3361, 0.5922], ["Ga", 0.7798, 0.1446, 0.1341], ["O", 0.3139, 0.9186, 0.7661], ["Ga", 0.2559, 0.4727, 0.9283], ["O", 0.9806, 0.4429, 0.0376], ["O", 0.9477, 0.9222, 0.5834], ["Ga", 0.4779, 0.7239, 0.2421], ["Ho", 0.2383, 0.7332, 0.1123], ["O", 0.3146, 0.1852, 0.6843], ["O", 0.6472, 0.4097, 0.4585], ["O", 0.5235, 0.6251, 0.8653], ["O", 0.0612, 0.9713, 0.8156], ["O", 0.1838, 0.0005, 0.5582], ["Ga", 0.0792, 0.2863, 0.3679], ["O", 0.6902, 0.8403, 0.4725], ["O", 0.2109, 0.7184, 0.3072], ["O", 0.7248, 0.0582, 0.5944], ["O", 0.2655, 0.7638, 0.5309], ["O", 0.38, 0.3224, 0.4958], ["Ga", 0.7798, 0.7778, 0.9152], ["Ga", 0.2251, 0.8704, 0.6387], ["Ga", 0.1531, 0.6715, 0.8151], ["O", 0.2603, 0.1766, 0.1008], ["Ho", 0.6567, 0.4903, 0.2813], ["O", 0.4566, 0.4747, 0.6433], ["O", 0.2232, 0.3424, 0.3103], ["O", 0.7084, 0.2122, 0.2616], ["O", 0.3728, 0.8535, 0.201], ["Ga", 0.871, 0.5847, 0.7861], ["O", 0.1958, 0.9493, 0.0683], ["Ga", 0.9255, 0.3274, 0.9312], ["Ga", 0.6396, 0.1095, 0.7118], ["Ho", 0.3672, 0.1213, 0.5078], ["O", 0.8709, 0.8067, 0.2857], ["O", 0.6038, 0.2617, 0.649], ["O", 0.1845, 0.5649, 0.0307], ["O", 0.888, 0.8153, 0.0198], ["O", 0.9008, 0.0412, 0.1339], ["Ga", 0.922, 0.3653, 0.1644], ["Ga", 0.024, 0.5966, 0.0315], ["O", 0.2368, 0.3277, 0.8591], ["Ga", 0.3319, 0.4356, 0.389], ["O", 0.0938, 0.3329, 0.6726], ["Ga", 0.3248, 0.2468, 0.9692], ["O", 0.9939, 0.4063, 0.442], ["O", 0.0114, 0.6143, 0.8704], ["O", 0.3676, 0.402, 0.0223], ["O", 0.8304, 0.2816, 0.0602], ["Ga", 0.3854, 0.0842, 0.7944], ["O", 0.0188, 0.2526, 0.221], ["O", 0.301, 0.0896, 0.3306], ["O", 0.4478, 0.5046, 0.3054], ["Ga", 0.4391, 0.4778, 0.1417], ["Ga", 0.724, 0.3469, 0.7457], ["O", 0.2537, 0.5521, 0.7862], ["O", 0.6601, 0.1173, 0.0309], ["Ga", 0.7374, 0.7486, 0.3503], ["O", 0.5979, 0.4836, 0.0998], ["O", 0.0453, 0.6981, 0.1512], ["O", 0.4882, 0.0587, 0.1707], ["O", 0.2501, 0.094, 0.8908], ["Ga", 0.9772, 0.8598, 0.7289], ["Ga", 0.5491, 0.1689, 0.2683], ["Ho", 0.1258, 0.1607, 0.7561], ["Ga", 0.1869, 0.6517, 0.453], ["Ga", 0.9687, 0.3949, 0.6086], ["Ga", 0.2006, 0.9303, 0.8971], ["O", 0.6323, 0.3839, 0.8836], ["O", 0.5232, 0.0136, 0.7519], ["O", 0.7653, 0.6113, 0.9151], ["Ho", 0.4861, 0.8269, 0.8342], ["Ga", 0.5403, 0.5905, 0.709], ["O", 0.7805, 0.5985, 0.4245], ["O", 0.0909, 0.9168, 0.3461], ["Ga", 0.5259, 0.8232, 0.5178], ["O", 0.4274, 0.9469, 0.5187], ["O", 0.0247, 0.2055, 0.9207], ["O", 0.4081, 0.6386, 0.1247], ["O", 0.8711, 0.0557, 0.4171], ["O", 0.5504, 0.1625, 0.4287], ["Ga", 0.6135, 0.2315, 0.9314], ["Ho", 0.072, 0.109, 0.079], ["O", 0.2219, 0.7715, 0.9194], ["O", 0.457, 0.7528, 0.3942], ["O", 0.8543, 0.4737, 0.2545], ["Ga", 0.3525, 0.9917, 0.1131], ["O", 0.7273, 0.1921, 0.8174], ["O", 0.5317, 0.7434, 0.6575], ["Ga", 0.759, 0.4986, 0.5535], ["Ho", 0.2938, 0.8863, 0.3777], ["O", 0.6358, 0.6786, 0.2514], ["O", 0.0772, 0.1755, 0.4752], ["O", 0.6472, 0.8636, 0.9274], ["O", 0.0253, 0.6601, 0.4162], ["O", 0.2364, 0.5087, 0.4953]]}, "structure_after_r2scan": {"lattice_angstrom": [[11.473, 0.018, -0.012], [0.018, 11.105, -0.013], [-0.012, -0.013, 11.759]], "sites_fractional": [["O", 0.91, 0.5482, 0.6251], ["O", 0.8491, 0.7718, 0.7718], ["O", 0.1087, 0.7685, 0.7011], ["O", 0.6897, 0.5205, 0.6901], ["Ga", 0.0407, 0.7781, 0.303], ["Ga", 0.0415, 0.0248, 0.4728], ["Ga", 0.3168, 0.2291, 0.24], ["Ga", 0.5243, 0.3392, 0.5319], ["O", 0.8695, 0.4015, 0.8045], ["Ho", 0.7438, 0.2054, 0.4563], ["O", 0.4621, 0.1912, 0.8941], ["Ga", 0.8091, 0.9488, 0.5177], ["Ho", 0.2826, 0.3995, 0.669], ["O", 0.4611, 0.3004, 0.2171], ["Ga", 0.6202, 0.5281, 0.9479], ["Ga", 0.8524, 0.8716, 0.1456], ["Ga", 0.928, 0.5411, 0.3814], ["O", 0.7084, 0.9419, 0.1623], ["O", 0.4386, 0.939, 0.9896], ["Ga", 0.5889, 0.9665, 0.0555], ["O", 0.8206, 0.333, 0.5893], ["Ga", 0.7784, 0.1174, 0.1351], ["O", 0.3156, 0.9163, 0.7682], ["Ga", 0.2459, 0.4731, 0.9326], ["O", 0.949, 0.4618, 0.0399], ["O", 0.9468, 0.92, 0.5889], ["Ga", 0.4691, 0.7054, 0.2526], ["Ho", 0.2361, 0.7294, 0.1133], ["O", 0.317, 0.1913, 0.6865], ["O", 0.6515, 0.4093, 0.4542], ["O", 0.5178, 0.6204, 0.8579], ["O", 0.0591, 0.9718, 0.8276], ["O", 0.1633, 0.0189, 0.5936], ["Ga", 0.0892, 0.2958, 0.3566], ["O", 0.6869, 0.8477, 0.4725], ["O", 0.2172, 0.7112, 0.3107], ["O", 0.7185, 0.0623, 0.5817], ["O", 0.2608, 0.7772, 0.5282], ["O", 0.3681, 0.3203, 0.4915], ["Ga", 0.7752, 0.7698, 0.9129], ["Ga", 0.2236, 0.8746, 0.6442], ["Ga", 0.1497, 0.6712, 0.8204], ["O", 0.2726, 0.1712, 0.1], ["Ho", 0.6574, 0.4894, 0.2796], ["O", 0.4601, 0.4705, 0.628], ["O", 0.2312, 0.3586, 0.2994], ["O", 0.7156, 0.1993, 0.2615], ["O", 0.3727, 0.8473, 0.2011], ["Ga", 0.8681, 0.5807, 0.7812], ["O", 0.1948, 0.9484, 0.0711], ["Ga", 0.9174, 0.3326, 0.9366], ["Ga", 0.6363, 0.1074, 0.7017], ["Ho", 0.3138, 0.1293, 0.5074], ["O", 0.8714, 0.8052, 0.2909], ["O", 0.602, 0.2647, 0.6491], ["O", 0.1636, 0.5658, 0.0284], ["O", 0.8812, 0.7662, 0.029], ["O", 0.9178, 0.0245, 0.1266], ["Ga", 0.9163, 0.3646, 0.162], ["Ga", 0.9992, 0.6217, 0.0304], ["O", 0.2342, 0.3259, 0.8581], ["Ga", 0.3328, 0.4479, 0.3938], ["O", 0.0985, 0.327, 0.6633], ["Ga", 0.3277, 0.2422, 0.9647], ["O", 0.9938, 0.4015, 0.4395], ["O", 0.0049, 0.6173, 0.8673], ["O", 0.3612, 0.4005, 0.0219], ["O", 0.8368, 0.2641, 0.0637], ["Ga", 0.3879, 0.0824, 0.7869], ["O", 0.0287, 0.2593, 0.2143], ["O", 0.3113, 0.0879, 0.3191], ["O", 0.4532, 0.5137, 0.3115], ["Ga", 0.4416, 0.4637, 0.1433], ["Ga", 0.7232, 0.3455, 0.7417], ["O", 0.2542, 0.5516, 0.7903], ["O", 0.6608, 0.1148, 0.0255], ["Ga", 0.7332, 0.7523, 0.3541], ["O", 0.5996, 0.4812, 0.0988], ["O", 0.0485, 0.7126, 0.1583], ["O", 0.4972, 0.0528, 0.1759], ["O", 0.2544, 0.094, 0.8912], ["Ga", 0.9774, 0.8628, 0.7333], ["Ga", 0.5535, 0.1695, 0.2713], ["Ho", 0.1256, 0.166, 0.769], ["Ga", 0.1838, 0.657, 0.4576], ["Ga", 0.9726, 0.3938, 0.6044], ["Ga", 0.2025, 0.9309, 0.9037], ["O", 0.6337, 0.3804, 0.8791], ["O", 0.5273, 0.0049, 0.7518], ["O", 0.7579, 0.6033, 0.9046], ["Ho", 0.4838, 0.8234, 0.8378], ["Ga", 0.5385, 0.5873, 0.7028], ["O", 0.7797, 0.6016, 0.4256], ["O", 0.1009, 0.9182, 0.3634], ["Ga", 0.519, 0.8364, 0.5249], ["O", 0.4133, 0.9625, 0.5201], ["O", 0.0286, 0.2152, 0.9268], ["O", 0.4019, 0.627, 0.1286], ["O", 0.8856, 0.0661, 0.4282], ["O", 0.5523, 0.1879, 0.428], ["Ga", 0.6173, 0.2234, 0.9223], ["Ho", 0.0751, 0.1156, 0.0787], ["O", 0.2257, 0.7686, 0.9233], ["O", 0.4613, 0.7617, 0.398], ["O", 0.8505, 0.469, 0.2607], ["Ga", 0.3534, 0.9936, 0.1179], ["O", 0.7288, 0.1834, 0.8089], ["O", 0.5268, 0.7489, 0.6588], ["Ga", 0.7576, 0.4986, 0.5517], ["Ho", 0.3037, 0.886, 0.3704], ["O", 0.6343, 0.6822, 0.2526], ["O", 0.1217, 0.1732, 0.4489], ["O", 0.6444, 0.8559, 0.9359], ["O", 0.0243, 0.6621, 0.4187], ["O", 0.2345, 0.5113, 0.5021]]}, "run_times": ["r²SCAN and HSE06 on the channel's crystal in our DFT code (4 atoms): 11 s on 16 vCPUs (Intel Xeon).", "melt, quench and vibrations of the glass with PET-MAD, 6 runs (115 atoms): 1,730 to 2,681 s each on 4 vCPUs (AMD EPYC).", "r²SCAN relaxation of the glass in our DFT code, 6 runs (115 atoms): 119 to 554 s each on 16 vCPUs (AMD EPYC, Intel Xeon).", "levels of the glass in our DFT code, once with HSE06 and twice with dielectric-dependent PBE0, 6 runs (115 atoms): 559 to 758 s each on 16 vCPUs (Intel Xeon).", "melt and quench of the insulator on the channel with PET-MAD, 10 runs (302 atoms): 1,164 to 4,135 s each on 16 vCPUs (AMD EPYC).", "r²SCAN relaxation of the stack in our DFT code, 10 runs (392 atoms): 385 to 865 s each on 16 vCPUs (AMD EPYC, Intel Xeon)."]}